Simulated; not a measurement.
{"formula": "MgMn3Rh4", "space_group": "Pmmm", "property": "orbital make-up of the electronic states", "method": {"name": "r²SCAN, with Löwdin's projections of the states", "program": "our DFT code", "known_error": "In our tests on 61 crystals, our DFT code and VASP agreed within 0.05 eV on a centre and 1 point on a share nine times in ten, but another choice of orbitals often changes a share by 10 to 60% of itself, and typically moves a centre by 0.1 eV, or by 0.3 for an early metal's d and 0.7 for a metal's p."}, "notes": ["Our DFT code projects the states on free atoms' orbitals, made orthogonal by Löwdin's method, and our own script averages over energy, so counts and shares are approximate.", "A shell's centre is the mean energy of the middle 80% of its filled states, over all its element's atoms, and its marks are the means around their 10% and 90% points. Its count includes its share of the bonds, so a formally empty shell has one too.", "Energies are from the Fermi level, and states are counted down to −12 eV. A shell may have gaps between its marks, so its centre is a mean and needn't be a level. Weight in a distant band can pull a mark far out, and the centre too.", "Densities of states are of both spins, and are converged to about 5%, except beside narrow peaks and in dips. Those at the Fermi level are averaged over about 0.1 eV, so beside a steep edge they take in its tail.", "The rest of the states lies in shells that aren't named, such as most elements' outer s, or in no orbital, as between the atoms. Most metals' empty p shells aren't projected on, so their neighbours' counts and shares take in part of that weight.", "The remaining notes are on the crystal's structure and ground state.", "r²SCAN can give a metal moments that are too large, or that the real one lacks, and can choose the wrong order.", "r²SCAN's large moments on Mn made several metals' volumes over 5% too large in our tests."], "values": {"filled_shells": {"Mn 3d": {"electrons_per_atom": 5.5, "centre_eV": -2.6, "lower_mark_eV": -4.4, "upper_mark_eV": -0.8}, "Rh 4d": {"electrons_per_atom": 8.5, "centre_eV": -2.37, "lower_mark_eV": -4.3, "upper_mark_eV": -0.7}}, "states_at_the_fermi_level_per_eV_per_atom": 0.73, "mean_states_per_eV_per_atom_in_ranges_from_the_fermi_level": {"−1.5 to 0 eV": 1.32, "−0.3 to 0 eV": 0.84, "0 to 0.3 eV": 0.49, "0 to 1.5 eV": 0.34}, "shares_at_the_fermi_level_percent": {"Rh 4d": 55, "Mn 3d": 30, "the rest": 15}, "states_at_the_fermi_level_per_eV_per_atom_of_its_element": {"Mn 3d": 0.58, "Rh 4d": 0.81}}, "structure": {"cell": {"a": 3.053, "b": 4.276, "c": 8.618}, "sites": [["Mg", "1a", 0, 0, 0], ["Mn", "1c", 0, 0, 0.5], ["Mn", "2r", 0, 0.5, 0.2507], ["Rh", "1f", 0.5, 0.5, 0], ["Rh", "1h", 0.5, 0.5, 0.5], ["Rh", "2s", 0.5, 0, 0.2537]], "relaxed_in": "r²SCAN", "starting_structure": "a calculated one from the Alexandria database"}, "ground_state": {"method": "r²SCAN", "program": "our DFT code", "energy_above_hull_meV_per_atom": 0, "magnetic_order": "antiferromagnetic"}, "notes_on_the_results": {"notes": ["Within 1.5 eV of the Fermi level the density of states, per eV and atom and averaged over about 0.1 eV, is highest (2.40) at the lower end of that range. Within 1.5 eV of the Fermi level it is lowest (0.23) at +1.20 eV."]}, "run_times": {"this_property": ["Our DFT code, r²SCAN single point with density of states (16 atoms, 288 k-points, 1,260-point k-mesh for the density of states, spin-polarised): 80 s on 16 vCPUs (AMD EPYC)."]}}